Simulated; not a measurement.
{"material": "perovskite SrHfO₃ with 2 Gd for Sr and 1 Sr vacancy in 8 formula units, in the lowest arrangement found, stress-free", "wanted": "its permittivity, soft modes and gap, as a capacitor's dielectric", "series": ["perovskite SrMO₃ with 2 Gd for Sr and 1 Sr vacancy in 8 formula units, in the lowest arrangement found, stress-free: M changes", "perovskite SrHfO₃ with 2 M for Sr and 1 Sr vacancy in 8 formula units, in the lowest arrangement found, stress-free: M changes", "perovskite AHfO₃ with 2 Gd for A and 1 A vacancy in 8 formula units, in the lowest arrangement found, stress-free: A changes"], "method": "Plane-wave PAW DFT in VASP 6.6.1 (a patched build, r10), at 0 K and without spin, in a neutral periodic cell, Sr₅Gd₂Hf₈O₂₄. It has a cutoff of 600 eV, mostly the GW potentials, a correction for Pulay stress, and 8 k-points, moved a quarter of a step off Γ. The 4f shell of Gd is held in the core. The learned potential PET-MAD relaxed all 6 distinct arrangements of the added and missing atoms. It then searched for distortions from 190 shaken starts, and PBEsol relaxed its lowest 6 minima and went on from the lowest. The arrangements had two searches, of which the second and longer favoured symmetric ones, and replaced the first only if PBEsol put it 3 meV per formula unit lower. As the cell repeats, its added Gd atoms form endless rows of sites under 4 Å apart. Each functional relaxed the atoms and the lattice itself, and went on downhill wherever a vibration at Γ was unstable, alone or with a strain, whose stiffness was taken from the learned potential. So only distortions with this cell's period were tried. Force constants are by central differences: along all 114 directions in PBEsol, and along the soft and polar ones (18 in r²SCAN+rVV10 and 17 in the LDA) in the others, with PBEsol's between the rest. Optical permittivities and Born charges are by perturbation theory, which VASP doesn't have for meta-GGAs. So each permittivity that is labelled r²SCAN+rVV10 has that functional's structure and forces, but PBEsol's optical part and Born charges on that structure. For fields of 1 MV/cm, the atoms are relaxed at fixed strain under the field's forces on their zero-field Born charges, with the symmetry that the field leaves. Gaps are on a finer mesh through Γ. A hybrid's is for the r²SCAN+rVV10 structure, as PBEsol's gap there plus the hybrid's change from it on a coarse mesh. The dielectric-dependent hybrid is PBE0 with its share of exact exchange set to 1 over PBEsol's mean optical permittivity there.", "definitions": "Permittivities are relative and at fixed strain, for one domain with classical ions at 0 K, and have no part from moving walls, hopping defects or carriers. a, b and c are the conventional axes of the ideal perovskite structure, as this cell deforms them. Where it shears them, values along a, b and c are along the three perpendicular directions that lie nearest to them. A mean is a third of the trace. A numerical range is for every force constant being 0.1 eV/Å² stiffer or softer, and a permittivity is given as over a value where a direction that carries a dipole is too flat to resolve. The permittivity between two fields is the change in electric displacement over the change in field, each applied to the relaxed cell. An axis's soft mode is the lowest transverse vibration that gives at least a tenth of the ions' permittivity along it, or else the one that gives most. Where several give about a tenth, a slight change in the forces can change which that is. A negative frequency is an imaginary one. A polar distortion is one that allows a polarisation which the ions on their ideal sites wouldn't, and may be only a dopant's off-centring. Shifts are from the nearest ideal sites, less the anions' mean shift. Their polarisation has no part from the electrons, and includes that of the atoms that move around a dopant or vacancy, which isn't ferroelectricity. Space groups hold within 0.012 Å, and coordinations are Hoppe's effective ones. A cell's framework is the bonds of the cations on Hf's sites, up to 1.3 times each one's mean length. The cell counts as its phase while it keeps most of the ideal framework's bonds, gains few others, and keeps roughly its shape, so it may be tilted, distorted, or rebuilt around a dopant.", "known_errors": ["Against measurements, where the first method is judged by marks that were set beforehand. In these checks alone, a cell with any polar distortion counts as having a 1/ε of 0, since none of the measured crystals is ferroelectric.", "1/ε of zirconates, hafnates, scandates and like perovskites at room temperature, in r²SCAN+rVV10, PBEsol and the LDA: 22 values are off by a mean 10%, 13% and 11%, or with signs −2.5%, −8% and −2.3% (mark 20%). That passes.", "1/ε between undoped oxides or their axes, in r²SCAN+rVV10, PBEsol and the LDA: 20 changes are off by 23%, 24% and 26% of their mean size (mark 50%); the sign is right in 20, 20 and 20 of 20 (mark 80%). That passes. Scored again afterwards, with each polar cell's own permittivity: 20 changes are off by 24%, 26% and 26% of their mean size; the sign is right in 20, 19 and 20 of 20.", "1/ε with doping or alloying, in rutile, perovskites and MgO, where Al in rutile has only a sign, in r²SCAN+rVV10, PBEsol and the LDA: 7 changes are off by 132%, 122% and 136% of their mean size (mark 50%); the sign is right in 8, 5 and 7 of 10 (mark 80%). That misses. Scored again afterwards, with each polar cell's own permittivity: 7 changes are off by 62%, 72% and 63% of their mean size; the sign is right in 8, 6 and 7 of 10.", "The permittivity in a field has no check against measurements for such oxides.", "Undoped oxides' soft modes at room temperature, in r²SCAN+rVV10, PBEsol and the LDA: 11 values are off by a mean 17%, 27% and 15%, or with signs −14%, −27% and −9% (mark 15%). That misses.", "Undoped oxides' lattice constants at room temperature, in r²SCAN+rVV10, PBEsol and the LDA: 12 values are off by a mean 0.2%, 0.3% and 1.2%, or with signs −0.2%, −0.3% and −1.2% (mark 0.5%). That passes.", "Undoped oxides' optical permittivity, which for the first method is PBEsol's on its structure, in r²SCAN+rVV10, PBEsol and the LDA: 7 values are off by a mean 15%, 16% and 15%, or with signs 15%, 16% and 15% (mark 10%). That misses.", "Undoped oxides' gaps, mostly optical ones, in HSE06, the dielectric-dependent hybrid, r²SCAN+rVV10, PBEsol and the LDA: 18 values are off by a mean 8%, 6%, 29%, 42% and 40%, or with signs −2.6%, 3.0%, −29%, −42% and −40% (mark 10%); 11 changes are off by 38%, 20%, 38%, 48% and 43% of their mean size (mark 50%); the sign is right in 10, 11, 10, 9 and 10 of 11 (mark 80%). That passes.", "A ferroelectric cell's permittivity is that of one frozen domain. So a dopant or strain that makes it more polar can lower it here, and yet raise it at room temperature, by bringing the Curie point nearer. No such permittivity has a check against measurements.", "A finer k-mesh moved a soft mode's force constant by up to 0.1 eV/Å² in rutile, anatase and SrTiO₃, which is about 3% of a permittivity of 100, and 30% of one of 1,000. Equivalent axes can differ by as much. Four cases were repeated whole on finer meshes, which moved their gaps by under 1%.", "In the first 63 repeats in Quantum ESPRESSO, with other potentials, PBEsol's 1/ε differed by a median 3%. Soft crystals differed more: KTaO₃'s permittivity was about 330 here and 2,500 there, and BaO's 109 and 75.", "A doped cell is one arrangement, and not an average over them. So the arrangement, and the cell's shape, can decide the sign of a change, and of a trend with the share.", "The learned potential slightly favours polar forms. Of the first 135 cells that were searched again from another seed, two ended lower, by 1 and 4 meV per formula unit. "], "static_permittivity_along_a_b_c": {"r²SCAN+rVV10": [22.7, 26.2, 21.9], "PBEsol": [24.3, 27.6, 23.1], "LDA": [22.8, 25.4, 21.7]}, "mean_static_permittivity": {"r²SCAN+rVV10": 23.6, "PBEsol": 25.0, "LDA": 23.3}, "optical_permittivity_along_a_b_c": {"PBEsol on the r²SCAN+rVV10 structure": [4.43, 4.41, 4.51], "PBEsol": [4.43, 4.41, 4.51], "LDA": [4.45, 4.43, 4.54]}, "along b (the most polarisable axis in PBEsol)": {"static_permittivity's_numerical_range": {"r²SCAN+rVV10": [25.4, 27.1], "PBEsol": [26.7, 28.6], "LDA": [24.7, 26.3]}, "permittivity_between_fields_of_±1_MV_per_cm": {"r²SCAN+rVV10": 26.2, "PBEsol": 27.5, "LDA": 25.4}, "polarisation_gained_in_each_field_uC_per_cm2": {"r²SCAN+rVV10": [2.23, 2.23], "PBEsol": [2.34, 2.36], "LDA": [2.15, 2.17]}, "energy_stored_in_each_field_J_per_cm3": {"r²SCAN+rVV10": [1.12, 1.11], "PBEsol": [1.16, 1.18], "LDA": [1.07, 1.09]}}, "soft_mode_along_a_b_c_per_cm": {"r²SCAN+rVV10": [206, 85, 266], "PBEsol": [128, 83, 259], "LDA": [133, 87, 267]}, "its_share_of_the_ions'_permittivity": {"r²SCAN+rVV10": [0.21, 0.19, 0.21], "PBEsol": [0.12, 0.2, 0.23], "LDA": [0.1, 0.18, 0.19]}, "the_cell's_lowest_and_highest_optical_vibration_per_cm": {"PBEsol": [61, 810]}, "gap_eV": {"r²SCAN+rVV10": 4.83, "PBEsol": 4.24, "LDA": 4.22, "HSE06": 5.93, "dielectric-dependent hybrid": 6.45}, "dielectric-dependent_hybrid's_share_of_exact_exchange": 0.225, "space_group": {"r²SCAN+rVV10": "Pm, with a polar distortion", "PBEsol": "Pm, with a polar distortion", "LDA": "Pm, with a polar distortion"}, "a_b_c_A": {"r²SCAN+rVV10": [4.044, 4.021, 4.054], "PBEsol": [4.041, 4.017, 4.051], "LDA": [4.008, 3.983, 4.02]}, "angles_deg": {"r²SCAN+rVV10": [89.1, 90.0, 90.0], "PBEsol": [89.0, 90.0, 90.0], "LDA": [89.0, 90.0, 90.0]}, "volume_per_formula_unit_A3": {"r²SCAN+rVV10": 65.91, "PBEsol": 65.75, "LDA": 64.17}, "mean_polar_shift_of_Hf_along_a_b_c_A": {"r²SCAN+rVV10": [0.0, 0.03, 0.033], "PBEsol": [0.0, 0.033, 0.035], "LDA": [0.0, 0.034, 0.035]}, "polarisation_of_the_ions'_shifts_by_formal_charges_uC_per_cm2": {"r²SCAN+rVV10": 11.2, "PBEsol": 12.0, "LDA": 12.2}, "mean_angle_at_the_anions_that_join_octahedra_deg": {"r²SCAN+rVV10": 153.2, "PBEsol": 152.7, "LDA": 152.2}, "what_explains_them_in_r²SCAN+rVV10": {"by_element": {"Sr": {"mean_bond_A": 2.628, "shortest_bond_A": 2.433, "coordination": 7.6, "largest_shift_A": 0.26, "mean_PBEsol_born_charge_along_a_b_c_e": [2.48, 2.45, 2.56]}, "Gd": {"mean_bond_A": 2.459, "shortest_bond_A": 2.318, "coordination": 7.8, "largest_shift_A": 0.38, "mean_PBEsol_born_charge_along_a_b_c_e": [3.62, 3.96, 3.73]}, "Hf": {"mean_bond_A": 2.077, "shortest_bond_A": 2.015, "coordination": 6.0, "largest_shift_A": 0.09, "mean_PBEsol_born_charge_along_a_b_c_e": [5.62, 5.47, 5.7]}, "O": {"largest_shift_A": 0.63, "mean_PBEsol_born_charge_along_a_b_c_e": [-2.69, -2.66, -2.74]}}, "framework's_bonds": {"ideal": 48, "lost": 0, "new": 0}, "valence_edge": {"over_the_mean_potential_at_the_oxygen_cores_eV": 121.65, "elements'_shares": {"O": 0.94}}, "conduction_edge": {"over_the_mean_potential_at_the_oxygen_cores_eV": 126.48, "elements'_shares": {"Hf": 0.78, "Sr": 0.1, "O": 0.08}}}, "changes": {"from": "perovskite SrHfO₃, stress-free", "1000 over the mean static permittivity": {"r²SCAN+rVV10": 6.0, "PBEsol": 6.8, "LDA": 6.9, "methods_agree_on_the_sign": "yes"}, "the permittivity between fields of ±1 MV/cm along the most polarisable axis": {"r²SCAN+rVV10": -1.9, "PBEsol": -3.9, "LDA": -3.8, "methods_agree_on_the_sign": "yes"}, "the gap, in eV": {"r²SCAN+rVV10": 0.05, "PBEsol": 0.06, "LDA": 0.08, "HSE06": 0.07, "dielectric-dependent hybrid": 0.06, "methods_agree_on_the_sign": "yes"}}, "r²SCAN+rVV10_structure": {"cell_A": [[8.087, 0.0, 0.0], [0.0, 8.041, 0.061], [0.0, 0.061, 8.109]], "fractional_positions": {"Sr": "0.0000 0.0092 0.0149; 0.0000 0.5168 0.0224; 0.5000 0.9845 0.9906; 0.5000 0.0000 0.4804; 0.5000 0.4760 0.4886", "Gd": "0.0000 0.0257 0.5300; 0.0000 0.5367 0.5222", "Hf": "0.2496 0.2495 0.2491; 0.2512 0.2571 0.7526; 0.2518 0.7489 0.2515; 0.2528 0.7495 0.7530; 0.7504 0.2495 0.2491; 0.7488 0.2571 0.7526; 0.7482 0.7489 0.2515; 0.7472 0.7495 0.7530", "O": "0.1989 0.2747 0.9986; 0.0000 0.1816 0.2873; 0.2922 0.9980 0.2135; 0.2675 0.1988 0.5003; 0.0000 0.2879 0.6846; 0.1935 0.0018 0.7705; 0.2715 0.7269 0.0001; 0.0000 0.7725 0.2117; 0.1966 0.4970 0.3032; 0.1866 0.7940 0.4998; 0.0000 0.6930 0.7701; 0.2655 0.5034 0.6833; 0.8011 0.2747 0.9986; 0.5000 0.2815 0.2474; 0.7078 0.9980 0.2135; 0.7325 0.1988 0.5003; 0.5000 0.2125 0.7680; 0.8065 0.0018 0.7705; 0.7285 0.7269 0.0001; 0.5000 0.7241 0.3131; 0.8034 0.4970 0.3032; 0.8134 0.7940 0.4998; 0.5000 0.7984 0.7174; 0.7345 0.5034 0.6833"}}, "run_times": ["a search with the learned potential PET-MAD (39 atoms): 200 s on 16 vCPUs (AMD EPYC).", "a search with the learned potential PET-MAD (39 atoms): 458 s on 32 vCPUs (AMD EPYC).", "PBEsol relaxation in VASP, 7 runs (39 atoms): 267 to 920 s each on 32 vCPUs (AMD EPYC, Intel Xeon).", "PBEsol forces on displaced atoms in VASP, 8 runs (39 atoms): 1,241 to 3,052 s each on 32 vCPUs (AMD EPYC, Intel Xeon).", "r²SCAN+rVV10 relaxation in VASP (39 atoms): 831 s on 32 vCPUs (AMD EPYC).", "PBEsol permittivity and Born charges by perturbation theory in VASP, 2 runs (39 atoms): 2,080 to 2,311 s each on 32 vCPUs (Intel Xeon).", "r²SCAN+rVV10 forces on displaced atoms in VASP, 6 runs (39 atoms): 477 to 1,199 s each on 32 vCPUs (AMD EPYC, Intel Xeon).", "r²SCAN+rVV10 relaxation under constant forces in VASP, 4 runs (39 atoms): 686 to 1,367 s each on 32 vCPUs (AMD EPYC, Intel Xeon).", "r²SCAN+rVV10 levels on a fine mesh in VASP (39 atoms): 701 s on 32 vCPUs (AMD EPYC).", "PBEsol relaxation under constant forces in VASP, 2 runs (39 atoms): 221 to 269 s each on 32 vCPUs (Intel Xeon).", "PBEsol levels on a fine mesh in VASP, 2 runs (39 atoms): 332 to 541 s each on 32 vCPUs (Intel Xeon).", "LDA relaxation in VASP (39 atoms): 301 s on 32 vCPUs (AMD EPYC).", "LDA forces on displaced atoms in VASP, 3 runs (39 atoms): 254 to 1,028 s each on 32 vCPUs (AMD EPYC, Intel Xeon).", "LDA permittivity and Born charges by perturbation theory in VASP (39 atoms): 1,681 s on 32 vCPUs (AMD EPYC).", "LDA relaxation under constant forces in VASP, 2 runs (39 atoms): 170 to 288 s each on 32 vCPUs (AMD EPYC, Intel Xeon).", "LDA levels on a fine mesh in VASP (39 atoms): 611 s on 32 vCPUs (AMD EPYC).", "HSE06 single point in VASP (39 atoms): 1,061 s on 32 vCPUs (Intel Xeon).", "dielectric-dependent hybrid single point in VASP (39 atoms): 1,031 s on 32 vCPUs (Intel Xeon)."]}